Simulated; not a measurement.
{"material": "SrSn", "space_group": "Cmcm (63)", "method": "Plane-wave PAW DFT in our DFT code, on a perfect, fully ordered crystal, which may really be disordered, or stable only at another pressure or temperature. The main method, r²SCAN, relaxed it at 0 K within its space group, and searched its primitive cell for a lower electronic or magnetic state. Its Fermi surface is in r²SCAN, PBEsol, LAK (the meta-GGA of Lebeda, Aschebrock and Kümmel), HSE06 and r²SCAN with spin–orbit coupling, all from that structure and any moments, with no further search. Spin–orbit coupling is left out unless it's named. The interpolated bands were cut into sheets at a row of energies, for a thermal mean at 295 K, and Chambers's formula was summed over the electrons' semiclassical orbits on them, without magnetic breakdown. Except in any section on phonons, the scattering isn't calculated. Every state is assumed to have either the same mean free path λ or the same relaxation time, whose size then cancels from the weak-field Hall coefficient.", "definitions": "The Hall tensor R is that of E = (R B) × J, and is negative for electrons. Its mean is a third of its trace. The Hall density is 1/|eR|, from that mean, and counts the carriers only for a single round pocket. ρλ is the resistivity times an equal path, and its mean is that of the mean conductivity. The Hall mobility is the size of the mean R over the mean resistivity, so in an anisotropic metal it mixes directions. It's left out where the anisotropy is extreme, or puts it above the mobility for every choice of axes. The ballistic conductance is per area of the named plane. x lies along a, y in the plane of a and b, and z at right angles to both.", "tests": "Our tests, as shares of a Hall tensor's largest component (or of 0.5e-10 m³/C, if that is more), for assumed scattering: in the main method, finer meshes and sheets moved about 4,000 metals' tensors at 0 K by a median 0.3%, about one in 100 by over 10%, and the worst by 56%. Our own sum over the triangles stands in for the orbits where the usual sheets failed, where ρλ differs over tenfold between directions, or where the tensors at 0 and 295 K lie very far apart. In PBEsol, VASP with BoltzTraP2 repeated 131 cells of up to 8 atoms within a median 2.5% for equal paths and 5% for equal times, though a tenth were over about 20% off, and the worst 73%. The finer settings moved the mean transverse magnetoresistance at 100 T nm by a median 0.3% of itself and up to 20%, where it's over 0.001%. HSE06's k-mesh is twice as coarse as the others', and neither it nor the phonons' meshes were tested.", "lab_check": "Our Hall coefficients missed their lab check, which was fixed beforehand for equal paths. In 15 nonmagnetic compounds at room temperature, two of them silicides and none an aluminide, the main method's differed from the measured ones by a median 59%, with one sign wrong, and 5 of 14 elements' signs were wrong too. For equal times the compounds' differed by 57%, with no sign wrong. With the phonons' own scattering they differed by 39%, with no sign wrong, in the 14 that gave a value. Most of the measurements are of films or were read off figures, and three doubtful ones were left out. Other studies of three of our worst misses, which we looked for only afterwards, differ from those used by up to tenfold and lie nearer to ours, so these figures may overstate our errors up to twofold.", "series": ["The Sn–Sr system: Hall coefficients", "Crystals in Cmcm with 2 Sn and 2 X in the primitive cell: Hall coefficients", "Crystals in Cmcm with 2 Sr and 2 X in the primitive cell: Hall coefficients"], "doubts": ["Some of these results are doubtful; see the notes after them."], "with_the_phonons'_scattering": {"method": "The linearised Boltzmann equation was solved at 295 K, at each functional's own 0 K lattice and without spin–orbit coupling, with harmonic phonons and their couplings from density-functional perturbation theory. It leaves out thermal expansion, anharmonicity, defects and all other scattering. The mean free path is ρλ over the resistivity, averaged over three axes.", "by_method": {"r²SCAN": {"Hall_coefficient_1e-10_m3_C": {"field along a": -13.4, "field along b": 15.9, "field along c": -0.049, "mean": 0.823}, "resistivity_uohm_cm": {"along a": 39.8, "along b": 96.6, "along c": 30.9, "mean": 44.2}, "mean_free_path_nm": 8.97, "cell_lengths_A": [5.093, 12.085, 4.534]}, "PBEsol": {"Hall_coefficient_1e-10_m3_C": {"field along a": -11.4, "field along b": 9.57, "field along c": 2.16, "mean": 0.1}, "resistivity_uohm_cm": {"along a": 39.4, "along b": 82.8, "along c": 28.0, "mean": 41.0}, "mean_free_path_nm": 7.63, "cell_lengths_A": [5.004, 12.004, 4.477]}, "RPBE": {"Hall_coefficient_1e-10_m3_C": {"field along a": -15.3, "field along b": 15.1, "field along c": 2.56, "mean": 0.795}, "resistivity_uohm_cm": {"along a": 41.2, "along b": 89.0, "along c": 30.2, "mean": 43.7}, "mean_free_path_nm": 7.95, "cell_lengths_A": [5.162, 12.358, 4.61]}}, "the_resistivity's_lab_check": "This method missed its lab check. At room temperature the main method differed from the measured phonon-limited resistivities of 10 compounds by a factor of 1.6 on average (7 too low). Studies of one compound can differ by 70%. It differed from 16 less certain values, most of which include defects' resistance, by a factor of 1.9 on average (15 too low)."}, "Hall_coefficient_at_295_K_for_assumed_scattering_1e-10_m3_C": {"r²SCAN": {"equal_mean_free_paths": {"field along a": -19.5, "field along b": 6.82, "field along c": -6.98, "mean": -6.55}, "equal_relaxation_times": {"field along a": -9.23, "field along b": 14.4, "field along c": 2.14, "mean": 2.44}}, "PBEsol": {"equal_mean_free_paths": {"field along a": -17.8, "field along b": 6.37, "field along c": -3.82, "mean": -5.09}, "equal_relaxation_times": {"field along a": -8.05, "field along b": 12.6, "field along c": 3.58, "mean": 2.71}}, "LAK": {"equal_mean_free_paths": {"field along a": -20.0, "field along b": 13.2, "field along c": -7.87, "mean": -4.91}, "equal_relaxation_times": {"field along a": -6.23, "field along b": 23.3, "field along c": 4.33, "mean": 7.15}}, "HSE06": {"equal_mean_free_paths": {"field along a": -19.8, "field along b": 7.82, "field along c": -6.97, "mean": -6.33}, "equal_relaxation_times": {"field along a": -9.57, "field along b": 15.9, "field along c": 2.92, "mean": 3.07}}, "r²SCAN with spin–orbit coupling": {"equal_mean_free_paths": {"field along a": -18.5, "field along b": 7.39, "field along c": -7.24, "mean": -6.12}, "equal_relaxation_times": {"field along a": -8.2, "field along b": 15.1, "field along c": 1.79, "mean": 2.91}}}, "its_mean_for_equal_paths": {"sign": "All 5 methods with a value have it negative, though they share that assumption.", "range_across_methods_1e-10_m3_C": 1.64, "as_percent_of_their_mean_size": 28.0, "equal_times_give_the_opposite_sign_in": ["r²SCAN", "PBEsol", "LAK", "HSE06", "r²SCAN with spin–orbit coupling"]}, "by_band_in_r²SCAN_for_equal_paths": {"about": "The bands near the Fermi level, upwards in energy, but for those with next to no part. Two that a screw axis sticks together on a face of the zone count as one.", "bands": [{"percent_of_the_conductivity": 52.2, "part_of_the_mean_Hall_coefficient_1e-10_m3_C": 7.57}, {"percent_of_the_conductivity": 47.8, "part_of_the_mean_Hall_coefficient_1e-10_m3_C": -14.1}]}, "magnetoresistance": {"about": "The rise of the resistivity in a field, in % and to no finer than 0.001, for equal paths. It depends only on the field times the path. A mean is over fields and currents along x, y and z. These values have no lab check.", "transverse_mean": {"r²SCAN": {"100 T nm": 0.88, "1000 T nm": 39.0}, "PBEsol": {"100 T nm": 1.0, "1000 T nm": 38.0}, "LAK": {"100 T nm": 0.85, "1000 T nm": 45.0}, "HSE06": {"100 T nm": 1.0, "1000 T nm": 41.0}, "r²SCAN with spin–orbit coupling": {"100 T nm": 1.3, "1000 T nm": 42.0}}, "longitudinal_mean": {"r²SCAN": {"100 T nm": 0.3, "1000 T nm": 7.1}, "PBEsol": {"100 T nm": 0.41, "1000 T nm": 8.8}, "LAK": {"100 T nm": 0.27, "1000 T nm": 6.9}, "HSE06": {"100 T nm": 0.37, "1000 T nm": 7.7}, "r²SCAN with spin–orbit coupling": {"100 T nm": 0.32, "1000 T nm": 7.1}}, "in_r²SCAN_at_100_T_nm": {"field along x": {"current along x": 0.34, "current along y": 1.0, "current along z": 0.47}, "field along y": {"current along x": 1.6, "current along y": 0.47, "current along z": 1.3}, "field along z": {"current along x": 0.41, "current along y": 0.57, "current along z": 0.11}}}, "Fermi_surface": {"r²SCAN": {"rho_lambda_1e-16_ohm_m2": {"along a": 40.2, "along b": 76.6, "along c": 27.7, "mean": 40.5}, "mean_speed_1e5_m_s": 5.3, "ballistic_conductance_1e15_S_m2": {"(001)": 0.233, "(100)": 0.176, "(010)": 0.115, "(110)": 0.176, "(101)": 0.216, "(011)": 0.222, "(111)": 0.211}}, "PBEsol": {"rho_lambda_1e-16_ohm_m2": {"along a": 36.5, "along b": 60.9, "along c": 22.7, "mean": 34.1}, "mean_speed_1e5_m_s": 5.07, "ballistic_conductance_1e15_S_m2": {"(001)": 0.282, "(100)": 0.199, "(010)": 0.142, "(110)": 0.202, "(101)": 0.256, "(011)": 0.269, "(111)": 0.25}}, "LAK": {"rho_lambda_1e-16_ohm_m2": {"along a": 44.8, "along b": 84.5, "along c": 30.1, "mean": 44.5}, "mean_speed_1e5_m_s": 5.09, "ballistic_conductance_1e15_S_m2": {"(001)": 0.214, "(100)": 0.159, "(010)": 0.106, "(110)": 0.159, "(101)": 0.197, "(011)": 0.204, "(111)": 0.192}}, "HSE06": {"rho_lambda_1e-16_ohm_m2": {"along a": 41.4, "along b": 78.8, "along c": 29.5, "mean": 42.4}, "mean_speed_1e5_m_s": 5.91, "ballistic_conductance_1e15_S_m2": {"(001)": 0.22, "(100)": 0.171, "(010)": 0.112, "(110)": 0.17, "(101)": 0.206, "(011)": 0.21, "(111)": 0.201}}, "r²SCAN with spin–orbit coupling": {"rho_lambda_1e-16_ohm_m2": {"along a": 40.3, "along b": 76.1, "along c": 28.3, "mean": 41.0}, "mean_speed_1e5_m_s": 5.22, "ballistic_conductance_1e15_S_m2": {"(001)": 0.229, "(100)": 0.174, "(010)": 0.115, "(110)": 0.175, "(101)": 0.213, "(011)": 0.218, "(111)": 0.208}}}, "at_0_K": {"Hall_coefficient_1e-10_m3_C": {"r²SCAN": {"equal_mean_free_paths": {"field along a": -18.1, "field along b": 7.2, "field along c": -5.04, "mean": -5.32}, "equal_relaxation_times": {"field along a": -8.98, "field along b": 14.8, "field along c": 2.99, "mean": 2.93}}, "LAK": {"equal_mean_free_paths": {"field along a": -18.7, "field along b": 15.4, "field along c": -9.0, "mean": -4.11}, "equal_relaxation_times": {"field along a": -5.88, "field along b": 23.8, "field along c": 3.89, "mean": 7.27}}, "HSE06": {"equal_mean_free_paths": {"field along a": -18.5, "field along b": 8.69, "field along c": -3.07, "mean": -4.31}, "equal_relaxation_times": {"field along a": -9.32, "field along b": 16.8, "field along c": 5.88, "mean": 4.46}}, "r²SCAN with spin–orbit coupling": {"equal_mean_free_paths": {"field along a": -17.0, "field along b": 7.66, "field along c": -5.57, "mean": -4.99}, "equal_relaxation_times": {"field along a": -7.9, "field along b": 15.5, "field along c": 2.11, "mean": 3.23}}}, "largest_change_of_a_component_with_finer_meshes_and_sheets_in_r²SCAN": {"equal_mean_free_paths": {"1e-10_m3_C": 0.038, "percent_of_the_largest_component": 0.2}, "equal_relaxation_times": {"1e-10_m3_C": 0.02, "percent_of_the_largest_component": 0.1}}}, "copper_calculated_likewise": {"Hall_coefficient_at_295_K_1e-10_m3_C": {"with_the_phonons'_scattering": {"r²SCAN": -0.399, "PBEsol": -0.389, "RPBE": -0.477}, "equal_mean_free_paths": {"r²SCAN": -0.357, "PBEsol": -0.358, "LAK": -0.35, "HSE06": -0.375}, "equal_relaxation_times": {"r²SCAN": -0.452, "PBEsol": -0.453, "LAK": -0.444, "HSE06": -0.472}}, "transverse_magnetoresistance_at_100_T_nm_percent": {"r²SCAN": 0.027, "PBEsol": 0.027, "LAK": 0.027, "HSE06": 0.028}}, "structure_in_r²SCAN": {"conventional_cell": {"lengths_A": [5.0933, 12.0852, 4.5339], "angles_deg": [90.0, 90.0, 90.0]}, "primitive_vectors_A": [[2.5466, -6.0426, 0.0], [2.5466, 6.0426, 0.0], [0.0, 0.0, 4.5339]], "fractional_sites": [["Sr", 0.865, 0.135, 0.25], ["Sr", 0.135, 0.865, 0.75], ["Sn", 0.5788, 0.4212, 0.25], ["Sn", 0.4212, 0.5788, 0.75]]}, "notes_on_the_results": {"doubts": ["The mean Hall coefficient's sign depends on the scattering: r²SCAN's for equal paths is the opposite of that for equal times and the phonons' own scattering in r²SCAN, PBEsol and RPBE, and so may be wrong.", "In r²SCAN its ρλ differs 2.8-fold between directions, so a polycrystal's Hall coefficient can lie far from this mean."]}, "run_times": ["r²SCAN relaxation of the crystal, with a search for lower electronic states, in our DFT code (4 atoms): 136 s on 32 vCPUs (AMD EPYC 9755).", "r²SCAN Fermi sheets at 295 K, with their orbits in a magnetic field, in our DFT code (4 atoms): 36 s on 16 vCPUs (AMD EPYC).", "r²SCAN Fermi sheets at 0 K, with their orbits in a magnetic field, in our DFT code, 2 runs (4 atoms): 23 to 43 s each on 16 vCPUs (AMD EPYC, Intel Xeon).", "PBEsol Fermi sheets at 295 K, with their orbits in a magnetic field, in our DFT code (4 atoms): 69 s on 16 vCPUs (Intel Xeon).", "LAK Fermi sheets at 295 K, with their orbits in a magnetic field, in our DFT code (4 atoms): 52 s on 16 vCPUs (Intel Xeon).", "LAK Fermi sheets at 0 K, with their orbits in a magnetic field, in our DFT code (4 atoms): 24 s on 16 vCPUs (Intel Xeon).", "HSE06 Fermi sheets at 295 K, with their orbits in a magnetic field, in our DFT code (4 atoms): 73 s on 16 vCPUs (Intel Xeon).", "HSE06 Fermi sheets at 0 K, with their orbits in a magnetic field, in our DFT code (4 atoms): 96 s on 16 vCPUs (Intel Xeon).", "r²SCAN with spin–orbit coupling Fermi sheets at 295 K, with their orbits in a magnetic field, in our DFT code (4 atoms): 95 s on 16 vCPUs (Intel Xeon).", "r²SCAN with spin–orbit coupling Fermi sheets at 0 K, with their orbits in a magnetic field, in our DFT code (4 atoms): 39 s on 16 vCPUs (AMD EPYC).", "r²SCAN phonons and their Hall coefficient, in our DFT code (4 atoms): 1,318 s on 32 vCPUs (Intel Xeon).", "PBEsol relaxation of the crystal, with a search for lower electronic states, in our DFT code (4 atoms): 150 s on 32 vCPUs (Intel Xeon).", "PBEsol phonons and their Hall coefficient, in our DFT code (4 atoms): 476 s on 32 vCPUs (AMD EPYC).", "RPBE relaxation of the crystal, with a search for lower electronic states, in our DFT code (4 atoms): 138 s on 32 vCPUs (Intel Xeon).", "RPBE phonons and their Hall coefficient, in our DFT code (4 atoms): 589 s on 32 vCPUs (AMD EPYC)."]}